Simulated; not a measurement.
{"formula": "Tl2PbZrS4", "space_group": "C2/c", "property": "Seebeck coefficient against doping and temperature", "of": {"carriers": "holes"}, "method": {"name": "Boltzmann equation at a constant relaxation time, on r²SCAN's bands with spin–orbit coupling and without rVV10", "program": "The DFT code and BoltzTraP2 26.3.1", "known_error": "In our tests on 18 doped crystals with gaps under 1 eV in r²SCAN, it missed 76 measured coefficients by 24 μV/K in the median, and nine in ten by under 100."}, "notes": ["BoltzTraP2 interpolated the bands from 196 k-points that symmetry leaves distinct, and misses further points near the edges by about 2 meV.", "Each mass is that of one parabolic band with as many holes and the same conductivity or Seebeck coefficient. Those are of the holes alone, and count the undoped crystal's own among them.", "The values without an axis are for grains of all orientations side by side. In so low a symmetry the axes are the conductivity's principal ones, which are found anew at each doping and temperature.", "While one sign of carrier conducts, the coefficient depends on how the relaxation time changes with energy, and not on its length. The second set of values has scattering in proportion to the density of states, which in doped crystals missed measurements by more, nearly always falling short, and sometimes had the wrong sign.", "Doping only moves the Fermi level in the static crystal's bands, which is crude at 10²¹ per cm³. Phonon drag and polarons are left out, and whether the crystal can be so doped or so heated isn't calculated.", "The remaining notes are on the crystal's structure and ground state.", "Without spin–orbit coupling, the gap in r²SCAN+rVV10 of a compound of Pb, Bi or Po can be far wider than the real one, as it is in PbTe and Bi₂Te₃.", "With spin–orbit coupling a gap in r²SCAN+rVV10 is usually too narrow, so it needn't be nearer the real one than the gap without."], "caution": "Some of these results are doubtful; see the notes after them.", "structure": {"cell": {"a": 15.431, "b": 8.226, "c": 6.776, "beta": 109.09}, "sites": [["Tl", "8f", 0.2492, 0.1257, 0.2324], ["Pb", "4e", 0, 0.8767, 0.25], ["Zr", "4e", 0, 0.3778, 0.25], ["S", "8f", 0.0971, 0.396, 0.0024], ["S", "8f", 0.107, 0.1606, 0.4651]], "relaxed_in": "r²SCAN+rVV10", "starting_structure": "a measured one from the Crystallography Open Database"}, "values": {"net_doping_per_cm3": [1e+18, 1e+19, 1e+20, 1e+21], "seebeck_coefficient_microvolt_per_K": {"300 K": [379, 191, 58, 24], "600 K": [474, 280, 120, 57], "900 K": [528, 349, 179, 86]}, "seebeck_coefficient_with_scattering_by_density_of_states_microvolt_per_K": {"300 K": [329, 147, 26, -10], "600 K": [415, 221, 53, -20], "900 K": [449, 270, 88, -21]}, "seebeck_coefficient_by_axis_microvolt_per_K": {"best conducting": {"300 K": [379, 191, 58, 18], "600 K": [474, 280, 120, 45], "900 K": [532, 347, 175, 70]}, "second": {"300 K": [379, 191, 55, 25], "600 K": [470, 276, 114, 51], "900 K": [525, 348, 180, 124]}, "third": {"300 K": [380, 192, 60, 37], "600 K": [477, 283, 126, 88], "900 K": [523, 356, 186, 75]}}, "conductivity_over_relaxation_time_1e18_per_ohm_m_s": {"300 K": [0.071, 0.7, 6.3, 32], "600 K": [0.066, 0.65, 5.8, 31], "900 K": [0.059, 0.57, 5.0, 29]}, "conductivity_over_relaxation_time_by_axis_1e18_per_ohm_m_s": {"best conducting": {"300 K": [0.11, 1.1, 9.9, 51], "600 K": [0.1, 1.0, 9.1, 47], "900 K": [0.092, 0.89, 7.9, 42]}, "second": {"300 K": [0.056, 0.55, 4.8, 26], "600 K": [0.051, 0.51, 4.4, 23], "900 K": [0.045, 0.43, 3.8, 24]}, "third": {"300 K": [0.046, 0.45, 4.1, 21], "600 K": [0.043, 0.42, 3.9, 23], "900 K": [0.039, 0.38, 3.4, 21]}}, "undoped_seebeck_coefficient_microvolt_per_K": {"600 K": -20, "900 K": -7}, "undoped_seebeck_coefficient_with_scattering_by_density_of_states_microvolt_per_K": {"600 K": -83, "900 K": -60}, "undoped_seebeck_coefficient_by_axis_microvolt_per_K": {"best conducting": {"600 K": 72, "900 K": 61}, "second": {"600 K": -131, "900 K": -86}, "third": {"600 K": -53, "900 K": -36}}, "undoped_conductivity_over_relaxation_time_1e18_per_ohm_m_s": {"600 K": 0.00034, "900 K": 0.012}, "undoped_conductivity_over_relaxation_time_by_axis_1e18_per_ohm_m_s": {"best conducting": {"600 K": 0.00045, "900 K": 0.016}, "second": {"600 K": 0.00029, "900 K": 0.011}, "third": {"600 K": 0.00027, "900 K": 0.0097}}, "undoped_carriers_of_each_sign_per_cm3": {"600 K": 2500000000000000.0, "900 K": 1e+17}, "fermi_level_below_the_valence_band_top_eV": {"300 K": [-0.05, 0.02, 0.17, 0.46], "600 K": [-0.16, -0.03, 0.15, 0.44], "900 K": [-0.29, -0.11, 0.11, 0.42]}, "conductivity_mass_in_electron_masses": {"300 K": [0.39, 0.4, 0.45, 0.87], "600 K": [0.43, 0.43, 0.49, 0.91], "900 K": [0.49, 0.5, 0.56, 0.98]}, "seebeck_mass_in_electron_masses": {"300 K": [0.41, 0.41, 0.42, 0.79], "600 K": [0.43, 0.43, 0.48, 0.97], "900 K": [0.5, 0.5, 0.57, 1.0]}, "highest_power_factor_over_relaxation_time_1e10_W_per_m_K2_s": {"300 K": 4.0, "600 K": 11, "900 K": 22}, "doping_at_that_power_factor_per_cm3": {"300 K": 4e+20, "600 K": 5e+20, "900 K": 7e+20}, "seebeck_coefficient_at_that_power_factor_microvolt_per_K": {"300 K": 45, "600 K": 75, "900 K": 98}, "with_a_coefficient_of_at_least_100_microvolt_per_K": {"highest_power_factor_over_relaxation_time_1e10_W_per_m_K2_s": {"300 K": 2.8, "600 K": 8.9, "900 K": 22}, "doping_at_that_power_factor_per_cm3": {"300 K": 2e+19, "600 K": 2e+20, "900 K": 6e+20}, "seebeck_coefficient_at_that_power_factor_microvolt_per_K": {"300 K": 136, "600 K": 100, "900 K": 101}}, "gap_of_these_bands_eV": 0.93}, "ground_state": {"method": "r²SCAN+rVV10", "program": "dft", "energy_above_hull_meV_per_atom": 0, "magnetic_order": "none"}, "notes_on_the_results": {"notes": ["The undoped crystal's own electrons and holes change the coefficient by 10 μV/K or more up to 10¹⁸ per cm³ at 900 K, and the second set's often at heavier doping and lower temperature too. Those values hang on the gap, and on giving electrons and holes the same relaxation time. r²SCAN usually makes a gap too narrow. HSE06 gives these bands a gap of 1.19 eV.", "The bands have a gap of 0.93 eV, against a gap of 1.16 eV without spin–orbit coupling.", "Within 0.3 eV of their top, the valence bands have maxima at the zone-boundary point k = (1, 0, 0) (one valley). Here k is in the reciprocal axes of the conventional cell. Valleys with a barrier of under 15 meV between them count as one.", "The undoped values hang on the gap, and the coefficient above all on the assumption that electrons and holes have the same relaxation time. At 600 K they hold only for a perfect crystal, since a real one's defects can outnumber so few carriers. At 300 K the gap is too wide for the sums to give them.", "The highest power factor is sought among the dopings of 10¹⁷ to 10²¹ per cm³ that give the coefficient the carriers' own sign, and leave the Fermi level within 0.5 eV of the gap. At 300, 600 and 900 K its coefficient is under 100 μV/K in size, so the carriers' own conduction of heat would leave a poor thermoelectric."]}, "run_times": {"this_property": ["r²SCAN single point (16 atoms, 24 k-points): 10 s on 4 vCPUs (AMD EPYC).", "r²SCAN single point (16 atoms, 120 k-points): 13 s on 16 vCPUs (AMD EPYC).", "r²SCAN single point with band energies (16 atoms, 24 k-points, bands at 76 k-points): 10 s on 16 vCPUs (AMD EPYC).", "r²SCAN single point with band energies, 2 runs (16 atoms, 24 k-points): 10 s (bands at 11 k-points) and 15 s (bands at 22 k-points) on 4 vCPUs (AMD EPYC).", "r²SCAN+SOC single point with band energies, 3 runs (16 atoms, 24 k-points): from 31 s (bands at 37 k-points) to 76 s (bands at 108 k-points) on 16 vCPUs (AMD EPYC), summing to 2.5 min.", "BoltzTraP2, band interpolation and Boltzmann transport (16 atoms, 11 bands, 196 irreducible k-points): 5 s on 4 vCPUs (AMD EPYC).", "BoltzTraP2, band interpolation and search for valleys (16 atoms, 11 bands, 196 irreducible k-points): 2 s on 4 vCPUs (Intel Xeon).", "Together these used 50 vCPU-minutes."]}}